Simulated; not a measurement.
{"formula": "Cs2RbSn2F7", "space_group": "C2/m", "property": "effective masses", "method": {"name": "r²SCAN without spin–orbit coupling or phonons, as the bare bands' conductivity masses, averaged over each edge's carriers at 300 K", "program": "The DFT code and BoltzTraP2 26.3.1", "known_error": "In our tests against HSE06 with spin–orbit coupling, r²SCAN's mean masses were 8% off for the electrons of 12 semiconductors and 13% off for the holes of nine, which were mostly too light."}, "notes": ["A carrier's mass is the harmonic mean over directions.", "The distance to the next band is the least at one k-point, among the states within 0.1 eV of the edge.", "Coordinates of k are in the reciprocal axes of the conventional cell.", "The remaining notes are on the crystal's structure and ground state.", "The gap of a halide in r²SCAN is typically 25 to 35% too narrow, by our tests."], "values": {"electron_mass_mₑ": 0.81, "electron_masses_by_direction_mₑ": {"at 6° from [10−1]": 0.72, "along b": 0.83, "at 22° from the normal to the bc plane": 0.91}, "electron_density_of_states_mass_mₑ": 0.93, "effective_density_of_conduction_states_at_300_K_per_cm3": 2.3e+19, "conduction_bottom_at": "Γ", "distance_to_the_next_conduction_band_eV": 0.26, "hole_mass_mₑ": 2.1, "hole_masses_by_direction_mₑ": {"along b": 1.6, "at 23° from a": 1.9, "at 2° from [101]": 3.3}, "hole_density_of_states_mass_mₑ": 1.9, "effective_density_of_valence_states_at_300_K_per_cm3": 6.6e+19, "valence_top_at": "zone-boundary point k = (0, 1, 0)", "distance_to_the_next_valence_band_eV": 0.34}, "structure": {"cell": {"a": 7.002, "b": 7.092, "c": 11.57, "beta": 102.77}, "sites": [["Cs", "4i", 0.1582, 0, 0.3582], ["Rb", "2a", 0, 0, 0], ["Sn", "4i", 0.4185, 0, 0.8015], ["F", "2b", 0, 0.5, 0], ["F", "4i", 0.2365, 0, 0.6128], ["F", "8j", 0.22, 0.1988, 0.8304]], "relaxed_in": "r²SCAN", "starting_structure": "a calculated one from the Alexandria database"}, "ground_state": {"method": "r²SCAN", "program": "dft", "energy_above_hull_meV_per_atom": 66, "magnetic_order": "none"}, "run_times": {"this_property": ["r²SCAN single point with band energies, 5 runs (12 atoms, 48 k-points): from 7 s (bands at 55 k-points) to 16 s (bands at 289 k-points) on 16 vCPUs (Intel Xeon), summing to 64 s.", "BoltzTraP2, band interpolation and Boltzmann transport (12 atoms, 4 bands, 572 irreducible k-points): 4 s on 4 vCPUs (AMD EPYC).", "Together these used 17 vCPU-minutes."]}}